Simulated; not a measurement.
{"layers_of": "NO", "formula": "NO", "series": "Only the coverage changes.", "face": "CsCl-type RuSi(110)", "about": "Part of a network of reactions for the thermal atomic layer deposition of RuSi on itself. The slab was cut from the crystal at rev-vdW-DF2's lattice (a = 2.931 Å), and is 6.3 Å thick, with its lowest 50% of atoms held and Ru and Si outermost. In rev-vdW-DF2 it had the lowest surface energy of 8 endings of 5 low-index faces that aren't polar, each in its smallest cell, at chemical potentials midway between those of the film's equilibria with its two neighbouring solids. In rev-vdW-DF2's tests of this slab with Cl, CO and an adatom, a finer k-mesh than the energies' moved an energy of adsorption by up to 0.03 eV (1.5%), a wider cell (where the site was the same) by 0.02 eV (1.1%), and more held layers by 0.04 eV (2.2%), where the percentages are of those energies' mean size. The film is taken to be this form of the crystal, though it may grow in another, or be amorphous.", "method": "Plane-wave PAW DFT in our DFT code. rev-vdW-DF2 made the structures and vibrations, from starts that learned potentials proposed, and r²SCAN+rVV10, optB88-vdW and RPBE are single points on those structures. optB88-vdW is close kin to rev-vdW-DF2, so their agreement shows little. RPBE has no dispersion, so it binds large fragments too weakly, to the slab and to each other. A star marks what is adsorbed. Energies are electronic, with no zero-point energy unless they say so. PET-MAD ran with D3 dispersion. The slab is Ru32Si32, with its lowest 32 atoms held, in a cell of 0.97 nm² by 22.5 Å, with a dipole correction. Its k-mesh is 2×2 shifted for structures and 3×3 for energies, which are extrapolated from a Gaussian smearing of 0.2 eV. Each energy had a search for lower electronic states. rev-vdW-DF2's also tested for a magnet, and the other methods have spin only where it found one. Each layer is the lowest that was found with every copy whole and touching the slab, and with no atom of the slab over about 1.8 Å from its site. It has to repeat with the cell, so an order that doesn't fit is missed. Copies may not come within bonding distance, of about 1.25 single bonds, except by metal, Si or B atoms, or as bare P. Nothing here tests a layer against breaking up, or against a compound of the film.", "known_errors": ["Against 9 binding energies of H, O and small molecules on Ru, Rh and Ir, derived from measurements, the mean absolute error was 0.33 eV (29% of the mean size) in rev-vdW-DF2, 0.49 (43%) in r²SCAN+rVV10, 0.33 (29%) in optB88-vdW and 0.29 (25%) in RPBE. In rev-vdW-DF2, all of them were too strong. RPBE's error is mostly that of NH₃ and two alkanes, which it binds too weakly or not at all. In rev-vdW-DF2, 7 differences between them of over 0.2 eV (0.61 on average) were 25% off, and 100% had the right sign. So rev-vdW-DF2 missed our pass mark (0.2 eV and 25%, with differences under 50% off and 85% right in sign). Trends between faces are barely tested. No measured case had a halogen, a precursor or a large ligand, or was on Mo or a compound.", "Against the 7 densest layers seen in vacuum on Ru and Rh, the mean absolute error was 0.10 of a layer (17% of the mean size) in rev-vdW-DF2, 0.14 (23%) in r²SCAN+rVV10, 0.10 (17%) in optB88-vdW and 0.08 (14%) in RPBE. Ours end where one more molecule binds by under 30 kT, partly at assumed temperatures, and Cl's and Br's were 56% and 31% too dense in rev-vdW-DF2, though slow sticking may limit the measured ones. Against 2 measured falls of binding with coverage on Ru, the mean absolute error was 0.18 eV (41% of the mean size) in rev-vdW-DF2, 0.15 (34%) in r²SCAN+rVV10, 0.18 (40%) in optB88-vdW and 0.07 (16%) in RPBE. So rev-vdW-DF2 met our pass mark (20% in the layers, and 0.2 eV and 50% in the falls). No measured case was of a large ligand, or on Mo or a compound.", "For 42 random fragments and faces, a search twice as long from another seed differed by 0.010 eV a copy on average over 216 counts (4% of their mean change with coverage), and 0.24 at worst, where no atom of the slab had moved by over 0.8 Å. Where one had, it was 0.037 eV a copy on average over 69 counts (11% of their mean change with coverage), and 0.23 at worst.", "In 54 random cases with no spin in the narrower cells, VASP's r²SCAN+rVV10 gave the changes in a copy's mean energy with coverage within 0.011 eV of this program's on average (2.4% of their mean size), and 0.05 eV at worst."], "search": "At each count the learned potential PET-MAD began 64 to 112 relaxations, of ordered and random arrangements and of changes to the lowest. Another learned potential also ranked the lowest, with short anneals. DFT relaxed up to 4 of each count, and a lower one may exist.", "reaction": "NO(g) → NO*", "how_to_read": "A further copy's energy is the mean for those added since the row before. Structures have z from the clean slab's highest atom. Only the last listed copy vibrates, with everything else still, and it needn't be a typical one.", "clean_face_in_rev-vdW-DF2": {"sides_Å": [[10.15, 0.0], [-3.38, 9.57]], "repeats_of_its_smallest_cell": 8, "work_function_eV": 5.14, "highest_atoms_Å": "Si 6.77 5.98 -2.09; Si 1.69 5.98 -2.09; Si 5.08 3.59 -2.09; Si 8.46 1.20 -2.09; Si 0.00 3.59 -2.09; Si 3.38 1.20 -2.09; Si 3.38 8.38 -2.09; Si -1.69 8.37 -2.09; Ru 4.23 5.98 -2.18; Ru -0.85 5.98 -2.18; Ru 2.54 3.59 -2.18; Ru 5.92 1.20 -2.18; Ru 7.61 3.59 -2.18; Ru 0.85 1.20 -2.18; Ru 0.85 8.37 -2.18; Ru 5.92 8.37 -2.18; Si 5.08 7.18 0.00; Si 0.00 7.18 0.00; Si 3.39 4.79 0.00; Si 6.77 2.39 0.00; Si -1.69 4.79 0.00; Si 1.69 2.39 0.00; Si 5.08 0.00 0.00; Si 0.00 0.00 0.00; Ru 5.92 4.79 -0.15; Ru 0.85 4.79 -0.15; Ru 4.23 2.39 -0.15; Ru 7.62 0.00 -0.15; Ru -0.85 2.39 -0.15; Ru 2.54 0.00 -0.15; Ru 2.54 7.18 -0.15; Ru -2.54 7.18 -0.15"}, "layers": [{"copies": 1, "per_nm²": 1.0, "each_further_copy_eV": {"rev-vdW-DF2": -2.03, "r²SCAN+rVV10": -1.92, "optB88-vdW": -1.97, "RPBE": -1.58, "range": "0.45 eV, 24% of their mean size (0.11 eV without RPBE)", "signs": "agree"}, "in_rev-vdW-DF2": {"copies_by_their_bonds": {"N to 1 Ru": 1}, "bonds_to_the_slab_Å": {"N–Ru": "1.77"}, "mean_bader_charge_e": -0.27, "work_function_eV": 5.06, "largest_move_of_a_slab_atom_Å": 0.36, "the_last_copy's_wavenumbers_cm-1": "55 60 391 443 496 1798", "structure_Å": "N 2.54 0.00 1.98; O 2.53 0.00 3.15"}}, {"copies": 4, "per_nm²": 4.1, "each_further_copy_eV": {"rev-vdW-DF2": -1.83, "r²SCAN+rVV10": -1.78, "optB88-vdW": -1.79, "RPBE": -1.2, "range": "0.63 eV, 38% of their mean size (0.05 eV without RPBE)", "signs": "agree"}, "mean_of_all_copies_eV": {"rev-vdW-DF2": -1.88, "r²SCAN+rVV10": -1.82, "optB88-vdW": -1.83, "RPBE": -1.3}, "in_rev-vdW-DF2": {"copies_by_their_bonds": {"N to 1 Ru": 3, "N to 1 Ru and 1 Si; O to 1 Ru and 1 Si": 1}, "bonds_to_the_slab_Å": {"N–Ru": "1.78 to 2.10", "N–Si": "1.77", "O–Ru": "2.34", "O–Si": "1.74"}, "to_the_nearest_other_copy_Å": "2.92 to 3.62", "mean_bader_charge_e": -0.67, "work_function_eV": 5.05, "largest_move_of_a_slab_atom_Å": 0.35, "the_last_copy_is_bonded": "N to 1 Ru", "the_last_copy's_wavenumbers_cm-1": "54 60 396 430 488 1794", "structure_Å": "N 1.02 0.38 1.28; O 0.79 1.89 1.35; N 0.88 4.75 1.92; O 0.88 4.76 3.08; N 4.11 2.30 1.97; O 3.98 2.22 3.12; N 4.24 9.78 1.96; O 4.32 9.90 3.11"}}, {"copies": 6, "per_nm²": 6.2, "each_further_copy_eV": {"rev-vdW-DF2": -1.61, "r²SCAN+rVV10": -1.61, "optB88-vdW": -1.58, "RPBE": -0.89, "range": "0.72 eV, 51% of their mean size (0.03 eV without RPBE)", "signs": "agree"}, "mean_of_all_copies_eV": {"rev-vdW-DF2": -1.79, "r²SCAN+rVV10": -1.75, "optB88-vdW": -1.75, "RPBE": -1.16}, "in_rev-vdW-DF2": {"copies_by_their_bonds": {"N to 1 Ru": 4, "N to 1 Ru and 1 Si; O to 1 Ru and 1 Si": 2}, "bonds_to_the_slab_Å": {"N–Ru": "1.78 to 2.11", "N–Si": "1.76 to 1.78", "O–Ru": "2.31 to 2.34", "O–Si": "1.73 to 1.74"}, "to_the_nearest_other_copy_Å": "2.91 to 3.17", "mean_bader_charge_e": -0.79, "work_function_eV": 5.25, "largest_move_of_a_slab_atom_Å": 0.35, "the_last_copy_is_bonded": "N to 1 Ru and 1 Si; O to 1 Ru and 1 Si", "the_last_copy's_wavenumbers_cm-1": "254 322 423 490 570 622", "structure_Å": "N 7.47 7.16 1.90; O 7.41 7.06 3.06; N 4.20 2.25 1.90; O 4.11 2.13 3.05; N 2.56 7.23 1.97; O 2.59 7.32 3.14; N 7.72 0.29 1.95; O 7.84 0.53 3.08; N 8.42 3.77 1.29; O 6.91 3.45 1.34; N 1.06 0.41 1.26; O 0.92 1.95 1.36"}}, {"copies": 8, "per_nm²": 8.2, "each_further_copy_eV": {"rev-vdW-DF2": -1.56, "r²SCAN+rVV10": -1.57, "optB88-vdW": -1.5, "RPBE": -0.73, "range": "0.84 eV, 63% of their mean size (0.07 eV without RPBE)", "signs": "agree"}, "mean_of_all_copies_eV": {"rev-vdW-DF2": -1.73, "r²SCAN+rVV10": -1.7, "optB88-vdW": -1.69, "RPBE": -1.05}, "in_rev-vdW-DF2": {"copies_by_their_bonds": {"N to 1 Ru": 5, "N to 1 Ru and 1 Si; O to 1 Ru and 1 Si": 2, "N to 1 Ru and 1 Si; O to 1 Si": 1}, "bonds_to_the_slab_Å": {"N–Ru": "1.79 to 2.16", "N–Si": "1.78 to 1.83", "O–Ru": "2.29", "O–Si": "1.73 to 1.75"}, "to_the_nearest_other_copy_Å": "2.64 to 3.10", "mean_bader_charge_e": -0.81, "work_function_eV": 5.32, "largest_move_of_a_slab_atom_Å": 0.37, "the_last_copy_is_bonded": "N to 1 Ru", "the_last_copy's_wavenumbers_cm-1": "72 87 418 431 476 1769", "structure_Å": "N 8.40 3.77 1.27; O 6.89 3.42 1.33; N 0.98 0.45 1.30; O 0.83 1.98 1.35; N 4.17 2.35 1.86; O 4.06 2.36 3.01; N 0.47 9.13 1.40; O 0.34 7.71 1.63; N -2.53 7.26 1.88; O -2.49 7.20 3.04; N 7.79 0.27 1.93; O 7.94 0.55 3.04; N 0.85 4.75 1.82; O 0.91 4.79 2.98; N 2.90 7.13 1.91; O 3.15 7.10 3.04"}}, {"copies": 9, "per_nm²": 9.3, "each_further_copy_eV": {"rev-vdW-DF2": -1.27, "r²SCAN+rVV10": -1.07, "optB88-vdW": -1.24, "RPBE": -0.58, "range": "0.69 eV, 66% of their mean size (0.20 eV without RPBE)", "signs": "agree"}, "mean_of_all_copies_eV": {"rev-vdW-DF2": -1.68, "r²SCAN+rVV10": -1.63, "optB88-vdW": -1.64, "RPBE": -1.0}, "in_rev-vdW-DF2": {"copies_by_their_bonds": {"N to 1 Ru": 6, "N to 1 Ru and 1 Si; O to 1 Si": 2, "N to 1 Ru and 1 Si; O to 1 Ru and 1 Si": 1}, "bonds_to_the_slab_Å": {"N–Ru": "1.79 to 2.15", "N–Si": "1.79 to 1.83", "O–Ru": "2.29", "O–Si": "1.73 to 1.74"}, "to_the_nearest_other_copy_Å": "2.62 to 2.84", "mean_bader_charge_e": -0.74, "work_function_eV": 5.29, "largest_move_of_a_slab_atom_Å": 0.34, "the_last_copy_is_bonded": "N to 1 Ru", "the_last_copy's_wavenumbers_cm-1": "84 95 416 425 474 1763", "structure_Å": "N 8.48 3.61 1.33; O 7.22 2.92 1.60; N 1.02 0.46 1.29; O 0.87 1.98 1.34; N 4.15 2.34 1.88; O 4.04 2.37 3.03; N 0.51 9.16 1.39; O 0.34 7.74 1.62; N -2.47 7.35 1.86; O -2.40 7.35 3.01; N 5.68 5.03 1.89; O 5.51 5.20 3.03; N 7.86 0.17 1.90; O 8.06 0.31 3.03; N 0.83 4.75 1.83; O 0.89 4.81 2.98; N 2.86 7.11 1.89; O 3.08 7.10 3.03"}}, {"copies": 10, "per_nm²": 10.3, "each_further_copy_eV": {"rev-vdW-DF2": -0.39, "r²SCAN+rVV10": 0.02, "optB88-vdW": -0.39, "RPBE": 0.04, "range": "0.43 eV, 205% of their mean size (0.41 eV without RPBE)", "signs": "differ, but only by RPBE's"}, "mean_of_all_copies_eV": {"rev-vdW-DF2": -1.55, "r²SCAN+rVV10": -1.47, "optB88-vdW": -1.51, "RPBE": -0.9}, "in_rev-vdW-DF2": {"copies_by_their_bonds": {"N to 1 Ru": 6, "N to 1 Ru and 2 Si": 2, "N to 1 Ru and 2 Si; O to 1 Ru": 1, "N to 2 Si": 1}, "bonds_to_the_slab_Å": {"N–Ru": "1.80 to 2.33", "N–Si": "1.84 to 1.93", "O–Ru": "2.10"}, "to_the_nearest_other_copy_Å": "2.62 to 3.08", "mean_bader_charge_e": -0.66, "work_function_eV": 5.76, "largest_move_of_a_slab_atom_Å": 0.46, "the_last_copy_is_bonded": "N to 1 Ru and 2 Si", "the_last_copy's_wavenumbers_cm-1": "126 188 362 419 594 1264", "structure_Å": "N 2.52 7.18 1.94; O 2.57 7.20 3.11; N 4.29 2.36 1.93; O 4.38 2.32 3.09; N 1.27 4.36 1.96; O 1.67 4.27 3.05; N 2.80 -0.33 1.96; O 3.24 -0.58 3.01; N 6.32 8.16 1.11; O 7.22 7.49 1.81; N 7.88 3.40 1.21; O 7.99 3.21 2.45; N 5.66 5.14 1.97; O 5.22 5.43 3.01; N 7.58 0.26 1.89; O 7.54 0.18 3.04; N -0.81 5.95 1.35; O -0.87 6.07 2.56; N 0.61 1.38 1.20; O 0.49 1.50 2.45"}}, {"copies": 12, "per_nm²": 12.3, "each_further_copy_eV": {"rev-vdW-DF2": -0.42, "r²SCAN+rVV10": -0.29, "optB88-vdW": -0.33, "RPBE": 0.66, "range": "1.08 eV, 254% of their mean size (0.13 eV without RPBE)", "signs": "differ, but only by RPBE's"}, "mean_of_all_copies_eV": {"rev-vdW-DF2": -1.36, "r²SCAN+rVV10": -1.27, "optB88-vdW": -1.31, "RPBE": -0.64}, "in_rev-vdW-DF2": {"copies_by_their_bonds": {"N to 1 Ru and 1 Si": 8, "N to 1 Ru": 4}, "bonds_to_the_slab_Å": {"N–Ru": "1.81 to 2.05", "N–Si": "1.82 to 1.83"}, "to_the_nearest_other_copy_Å": "2.67 to 2.93", "mean_bader_charge_e": -0.62, "work_function_eV": 5.73, "largest_move_of_a_slab_atom_Å": 0.27, "the_last_copy_is_bonded": "N to 1 Ru and 1 Si", "the_last_copy's_wavenumbers_cm-1": "142 198 346 390 567 1466", "structure_Å": "N 2.02 8.60 1.33; O 2.08 8.64 2.54; N -0.32 0.97 1.33; O -0.38 0.93 2.54; N 3.06 5.76 1.33; O 3.01 5.72 2.54; N -2.54 7.18 1.93; O -2.54 7.17 3.09; N 7.10 1.42 1.33; O 7.16 1.46 2.54; N 5.92 4.78 1.93; O 5.93 4.78 3.09; N 0.33 6.21 1.33; O 0.39 6.25 2.54; N -0.84 9.57 1.93; O -0.84 9.57 3.09; N 4.23 2.39 1.93; O 4.23 2.38 3.09; N -1.36 3.82 1.33; O -1.30 3.86 2.54; N 1.37 3.36 1.33; O 1.31 3.33 2.54; N 4.75 8.15 1.33; O 4.70 8.11 2.54"}}, {"copies": 13, "per_nm²": 13.4, "each_further_copy_eV": {"rev-vdW-DF2": 3.87, "r²SCAN+rVV10": 3.89, "optB88-vdW": 4.11, "RPBE": 6.02, "range": "2.15 eV, 48% of their mean size (0.24 eV without RPBE)", "signs": "agree"}, "mean_of_all_copies_eV": {"rev-vdW-DF2": -0.96, "r²SCAN+rVV10": -0.88, "optB88-vdW": -0.9, "RPBE": -0.13}, "in_rev-vdW-DF2": {"copies_by_their_bonds": {"N to 2 Ru and 1 Si": 4, "N to 2 Ru": 4, "N to 2 Si": 2, "N to 1 Ru and 1 Si; O to 1 Ru and 1 Si": 1, "N to 1 Ru and 1 Si": 1, "N to 1 Ru and 2 Si": 1}, "bonds_to_the_slab_Å": {"N–Ru": "1.97 to 2.22", "N–Si": "1.79 to 2.27", "O–Ru": "2.37", "O–Si": "1.76"}, "to_the_nearest_other_copy_Å": "2.26 to 2.61", "mean_bader_charge_e": -0.76, "work_function_eV": 6.52, "largest_move_of_a_slab_atom_Å": 0.41, "the_last_copy_is_bonded": "N to 2 Ru", "the_last_copy's_wavenumbers_cm-1": "118 192 339 388 557 1655", "structure_Å": "N -1.11 8.02 1.04; O -0.99 7.90 2.27; N 0.91 6.45 1.00; O 0.81 6.53 2.24; N 3.38 5.93 1.25; O 4.77 6.24 1.34; N 7.38 5.43 1.36; O 7.47 5.41 2.57; N 8.60 1.18 1.50; O 8.57 1.25 2.67; N 3.50 1.23 1.54; O 3.47 1.18 2.71; N 1.87 3.50 1.47; O 1.83 3.61 2.67; N -0.80 3.99 1.31; O -0.85 4.01 2.53; N 4.96 3.68 1.52; O 4.99 3.68 2.70; N 0.93 1.07 1.39; O 0.96 1.01 2.60; N 6.02 1.34 1.30; O 6.05 1.39 2.53; N 6.48 8.29 1.31; O 6.51 8.21 2.52; N 3.38 8.51 1.56; O 3.37 8.50 2.74"}}, {"copies": 14, "per_nm²": 14.4, "each_further_copy_eV": {"rev-vdW-DF2": -0.82, "r²SCAN+rVV10": -0.56, "optB88-vdW": -0.93, "RPBE": 0.05, "range": "0.98 eV, 166% of their mean size (0.37 eV without RPBE)", "signs": "differ, but only by RPBE's"}, "mean_of_all_copies_eV": {"rev-vdW-DF2": -0.95, "r²SCAN+rVV10": -0.85, "optB88-vdW": -0.9, "RPBE": -0.11}, "in_rev-vdW-DF2": {"copies_by_their_bonds": {"N to 1 Ru and 1 Si": 6, "N to 2 Ru": 4, "N to 1 Ru and 2 Si": 3, "N to 2 Si": 1}, "bonds_to_the_slab_Å": {"N–Ru": "1.96 to 2.45", "N–Si": "1.79 to 2.08"}, "to_the_nearest_other_copy_Å": "2.24 to 2.62", "mean_bader_charge_e": -0.68, "work_function_eV": 6.4, "largest_move_of_a_slab_atom_Å": 0.71, "the_last_copy_is_bonded": "N to 2 Ru", "the_last_copy's_wavenumbers_cm-1": "173 227 302 402 497 1605", "structure_Å": "N -2.27 2.64 1.42; O -2.23 2.64 2.62; N -5.33 8.76 1.69; O -5.18 9.28 2.77; N 0.88 8.57 1.36; O 0.87 8.63 2.57; N -1.36 7.30 1.20; O -1.30 7.34 2.41; N 5.19 3.40 1.59; O 5.21 3.32 2.76; N 3.28 1.37 1.50; O 3.19 1.37 2.67; N 2.38 3.89 1.29; O 2.33 3.90 2.52; N 6.02 0.91 1.34; O 6.08 0.84 2.56; N 0.52 2.20 1.40; O 0.49 2.33 2.59; N -2.38 9.35 1.21; O -2.44 9.27 2.42; N -3.43 5.73 1.57; O -3.31 5.70 2.75; N 4.25 5.84 1.68; O 4.16 5.73 2.88; N -0.70 4.81 1.31; O -0.69 4.70 2.52; N 1.65 6.34 1.43; O 1.58 6.30 2.60"}}, {"copies": 16, "per_nm²": 16.5, "each_further_copy_eV": {"rev-vdW-DF2": 0.77, "r²SCAN+rVV10": 0.8, "optB88-vdW": 1.02, "RPBE": 2.17, "range": "1.40 eV, 118% of their mean size (0.25 eV without RPBE)", "signs": "agree"}, "mean_of_all_copies_eV": {"rev-vdW-DF2": -0.74, "r²SCAN+rVV10": -0.65, "optB88-vdW": -0.66, "RPBE": 0.17}, "in_rev-vdW-DF2": {"copies_by_their_bonds": {"N to 2 Ru": 6, "N to 2 Ru and 2 Si": 4, "N to 1 Ru and 2 Si": 4, "N to 2 Si": 2}, "bonds_to_the_slab_Å": {"N–Ru": "1.97 to 2.49", "N–Si": "1.95 to 2.09"}, "to_the_nearest_other_copy_Å": "2.45 to 2.54", "mean_bader_charge_e": -0.7, "work_function_eV": 6.45, "largest_move_of_a_slab_atom_Å": 0.37, "the_last_copy_is_bonded": "N to 1 Ru and 2 Si", "the_last_copy's_wavenumbers_cm-1": "213 244 271 537 564 1375", "structure_Å": "N 8.46 1.32 1.43; O 8.45 1.25 2.60; N 0.00 3.59 1.48; O 0.00 3.59 2.66; N 1.70 5.86 1.43; O 1.71 5.93 2.60; N 3.39 8.38 1.04; O 3.39 8.38 2.28; N -1.69 8.38 1.48; O -1.69 8.38 2.66; N 3.39 1.07 1.43; O 3.40 1.14 2.60; N 5.08 3.59 1.04; O 5.08 3.59 2.28; N 6.77 6.11 1.43; O 6.75 6.03 2.60; N -0.85 5.98 1.28; O -0.85 5.98 2.51; N 0.89 8.33 1.29; O 0.94 8.30 2.50; N 5.92 1.20 1.29; O 5.92 1.20 2.50; N 7.57 3.63 1.29; O 7.52 3.67 2.50; N 0.85 1.20 1.28; O 0.85 1.20 2.51; N 2.58 3.55 1.29; O 2.64 3.51 2.50; N 4.23 5.98 1.29; O 4.23 5.98 2.50; N 5.88 8.42 1.29; O 5.83 8.45 2.50"}}], "denser_layers": "With 17 copies PET-MAD's relaxations left no such layer: two copies came within bonding distance (29 starts); a copy rose out of contact with the slab (3 starts). DFT didn't try that count. Beyond 14 in the cell further copies are unbound against NO(g) in every method, so those rows are forced packings. A real layer may saturate well before that.", "unevenness": "In rev-vdW-DF2 these counts lie above patches of a thinner and a denser layer: 13 (2.72 eV a cell), 14 (0.76 eV a cell). Either the copies gather into islands, or the cell or the search missed a lower arrangement.", "lower_structures": ["In rev-vdW-DF2, with 13 in the cell, a start in which two copies came within bonding distance ended 3.97 eV a cell lower, so that layer is at best metastable.", "In rev-vdW-DF2, with 14 in the cell, a start in which two copies came within bonding distance ended 2.43 eV a cell lower, so that layer is at best metastable.", "In rev-vdW-DF2, with 16 in the cell, a start in which two copies came within bonding distance ended 1.45 eV a cell lower, so that layer is at best metastable."], "whether_the_methods_agree_on_further_copies": {"margin_eV": 0.05, "on_each_member's_sign": {"agree": 7, "disagree": 2, "too_close_to_tell": 1}, "on_each_pair's_order": {"agree": 42, "disagree": 1, "too_close_to_tell": 2}}, "run_times": ["a search for a fragment's layers with the learned potential PET-MAD (104 atoms): 3,972 s on 16 vCPUs (AMD EPYC).", "anneals by molecular dynamics, and relaxations with a learned potential, and not DFT, 10 runs (66 to 96 atoms): 79 to 132 s each on one shared H100.", "relaxations with a learned potential, and not DFT, 10 runs (66 to 96 atoms): 1 to 4 s each on one shared H100.", "rev-vdW-DF2 relaxation of a slab in our DFT code, 39 runs (64 to 96 atoms): 22 to 389 s each on 16 vCPUs (AMD EPYC).", "rev-vdW-DF2 single point on a slab in our DFT code, with a search for lower electronic states, 12 runs (64 to 96 atoms): 13 to 344 s each on 16 vCPUs (AMD EPYC).", "r²SCAN+rVV10 single point on a slab in our DFT code, with a search for lower electronic states, 11 runs (64 to 96 atoms): 57 to 156 s each on 16 vCPUs (AMD EPYC).", "optB88-vdW single point on a slab in our DFT code, with a search for lower electronic states, 11 runs (64 to 96 atoms): 25 to 59 s each on 16 vCPUs (AMD EPYC).", "RPBE single point on a slab in our DFT code, with a search for lower electronic states, 11 runs (64 to 96 atoms): 15 to 48 s each on 16 vCPUs (AMD EPYC).", "rev-vdW-DF2 force constants of an adsorbate by finite differences in our DFT code, 10 runs (66 to 96 atoms): 146 to 213 s each on 16 vCPUs (AMD EPYC)."]}